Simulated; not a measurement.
{"formula": "NaFe2(HPO4)(PO4)", "space_group": "P-1", "property": "a calculation that gave no result", "of": {"calculation": "magnetocrystalline anisotropy", "settings": {"functional": "r2SCAN", "self-consistent": false}}, "method": {"name": "magnetocrystalline anisotropy, for the crystal as relaxed in r²SCAN+U (U = 2.5 eV on Fe)", "program": "dft"}, "notes": ["The remaining notes are on the crystal's structure and ground state.", "In our tests on oxides, the gap in r²SCAN with a U missed measured ones by 0.5 eV on average, and was about as often too wide as too narrow.", "r²SCAN+U can choose the wrong magnetic order, or give one to a crystal that really has none."], "structure": {"cell": {"a": 5.192, "b": 8.502, "c": 8.865, "alpha": 94.52, "beta": 100.7, "gamma": 105.29}, "sites": [["Na", "2i", 0.0744, 0.313, 0.3132], ["Fe", "2i", 0.1839, 0.8804, 0.0931], ["Fe", "2i", 0.2779, 0.3961, 0.7271], ["H", "2i", 0.4257, 0.9383, 0.624], ["P", "2i", 0.3518, 0.7473, 0.4264], ["P", "2i", 0.3782, 0.2571, 0.063], ["O", "2i", 0.1002, 0.6004, 0.365], ["O", "2i", 0.1896, 0.1184, 0.1289], ["O", "2i", 0.207, 0.2587, 0.899], ["O", "2i", 0.3036, 0.8238, 0.5841], ["O", "2i", 0.3478, 0.7736, 0.9469], ["O", "2i", 0.38, 0.8793, 0.3172], ["O", "2i", 0.3892, 0.3085, 0.5395], ["O", "2i", 0.4168, 0.4177, 0.166]], "relaxed_in": "r²SCAN+U (U = 2.5 eV on Fe)", "starting_structure": "a measured one from the Crystallography Open Database"}, "ground_state": {"method": "r²SCAN+U", "program": "dft", "energy_above_hull_meV_per_atom": 22, "magnetic_order": "ferrimagnetic"}, "notes_on_the_results": {"notes": ["The anisotropy is not settled, since the spins' response to spin–orbit coupling comes out unstable. An unstable response may be the method's fault, or the calculated collinear order may be no minimum.", "The remaining notes are on the crystal's structure and ground state.", "Its opposed Fe moments are equal, as in an antiferromagnet, and it counts as ferrimagnetic only because no symmetry relates their sites."]}, "run_times": {"this_calculation": ["r²SCAN single point with force-theorem magnetic anisotropy, stopped by an error, 3 runs (28 atoms, 30 k-points, spin-polarised): 61 s to 3.3 min each on 16 vCPUs (AMD EPYC), summing to 5.5 min."]}}